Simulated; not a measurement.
{"formula": "AgMnBr4", "space_group": "C2/m", "property": "relaxed structure and formation energy", "method": {"name": "r²SCAN+U+rVV10 (U = 1.7 eV on Mn)", "program": "dft", "known_error": "On oxides and halides with a U in our tests, it missed measured formation enthalpies by 0.03 eV per atom and volumes by 2% on average. Its competing phases and elements may have used any of our builds. Put on one zero, their energies agreed within 0.13 meV per atom in nine of ten, but about one magnetic run in fifty ended in another state."}, "notes": ["A learned potential took the relaxation's first steps, and DFT finished it. No distortion of lower symmetry was looked for, except any that an order of spins or orbitals brings, so the crystal may be unstable against one.", "The hull is built from a list of measured and predicted phases of these elements, in the same method. Most of those were relaxed by a learned potential and then loosely by DFT, which in a few left the potential's cell as it was.", "The energies of the metals with a U, and of O₂, F₂ and Cl₂, each have a shift that is fitted to measured formation enthalpies.", "The states at the Fermi level are averaged over about 0.1 eV.", "A label such as Br1 counts that element's sites, in the structure's order.", "The formation energy is relative to fcc Ag, Mn's fitted energy and solid Br₂.", "Our list of phases has no other structure of this formula, so none was compared.", "r²SCAN+U+rVV10 can choose the wrong magnetic order, or give one to a crystal that really has none."], "caution": "Some of these results are doubtful; see the notes after them.", "values": {"formation_energy_eV_per_atom": -0.759, "energy_above_hull_meV_per_atom": 25, "band_gap_eV": 0.0, "states_at_fermi_level_per_eV_per_atom": 0.51, "unenhanced_sommerfeld_coefficient_mJ_per_K2_per_mol_of_atoms": 1.21, "density_g_per_cm3": 4.97, "volume_Å3_per_atom": 26.88, "magnetic_order": "ferrimagnetic", "kind_of_order_is_decided_in_this_method": true, "net_moment_μB_per_formula_unit": 4.01, "dimensions_of_bonding": 2, "is_polar": false, "nearest_neighbours_Å": {"Mn–Br": 2.62, "Ag–Br": 2.65}, "neighbours": {"Ag": "6 Br (4 at 2.65 and 2 at 3.04 Å) [AgBr₆ octahedron, uneven bonds, angles 85 to 95°]", "Mn": "6 Br (4 at 2.62 and 2 at 2.79 Å) [MnBr₆ octahedron]", "Br1": "2 Mn at 2.62 Å (92° apart) and 1 Ag at 3.04 Å", "Br2": "2 Ag at 2.65 Å and 1 Mn at 2.79 Å"}, "shortest_distances_of_other_pairs_Å": {"Ag–Ag": 3.77, "Mn–Mn": 3.77, "Ag–Mn": 3.99}, "lowest_mixture_of_other_formulas": [{"formula": "MnBr2", "space_group": "P-3m1", "share_of_atoms": 0.5, "formation_energy_eV_per_atom": -1.259, "structure_is_from": "the Materials Project"}, {"formula": "Ag3Br4", "space_group": "C2/m", "share_of_atoms": 0.389, "formation_energy_eV_per_atom": -0.397, "structure_is_by_analogy": true}, {"formula": "Br2", "share_of_atoms": 0.111}], "energy_above_that_mixture_meV_per_atom": 25}, "structure": {"cell": {"a": 13.664, "b": 3.774, "c": 7.039, "beta": 117.27}, "sites": [["Ag", "2a", 0, 0, 0], ["Mn", "2d", 0, 0.5, 0.5], ["Br", "4i", 0.1294, 0, 0.4842], ["Br", "4i", 0.3789, 0, 0.0548]], "relaxed_in": "r²SCAN+U+rVV10 (U = 1.7 eV on Mn)", "before_relaxation": {"source": "a calculated one, made by putting other elements into a structure from the Materials Project or the Crystallography Open Database and relaxing it with the learned potential PET-OMat", "space_group": "P2_1/c", "cell": {"a": 7.047, "b": 3.971, "c": 14.499, "beta": 116.85}, "sites": [["Ag", "2a", 0, 0, 0], ["Mn", "2d", 0.5, 0, 0.5], ["Br", "4e", 0.2471, 0.4135, 0.3814], ["Br", "4e", 0.3121, 0.5011, 0.107]]}}, "notes_on_the_results": {"notes": ["The crystal's relaxation began in space group P2_1/c with 12 atoms in the primitive cell, and ended within 0.03 Å of the higher symmetry of space group C2/m.", "Through its 6 Br, Ag shares edges with 2 Ag and 4 Mn. Through its 6 Br, Mn shares edges with 4 Ag and 2 Mn.", "The strongest bonds, judged by their lengths, form layers, and the shortest contact between those is Br–Br at 3.71 Å.", "Occupations of the d shells' natural orbitals, out of 1 for each spin, with U = 1.7 eV on Mn: Mn, majority 1.00 × 4, 0.95 and minority 0.13, 0.09, 0.03 × 2, 0.02.", "The electrons with a U may settle in several states, and this is the lowest that a search found in this cell.", "The crystal comes out as a metal with its U, which suits insulators: a U favours moments, and an order of charges or orbitals that would open a gap can be missed."]}, "run_times": {"relaxation_and_ground_state": ["r²SCAN+U+rVV10 single point, 4 runs (12 atoms, spin-polarised): from 17 s (16 k-points, light settings) to 26 s (24 k-points) on 4 vCPUs (Intel Xeon), summing to 80 s.", "r²SCAN+U+rVV10 single point, 31 runs (spin-polarised): from 6 s (12 atoms, 60 k-points, light settings) to 37 s (24 atoms, 30 k-points, light settings) on 16 vCPUs, summing to 8.0 min.", "r²SCAN+U+rVV10 search for the lowest filling of the orbitals, 2 runs (12 atoms, 8 k-points, spin-polarised, light settings): 36 to 77 s each on 4 vCPUs (Intel Xeon).", "r²SCAN+U+rVV10 relaxation, 10 runs (spin-polarised): from 17 s (12 atoms, 120 k-points, 6 steps) to 2.3 min (24 atoms, 64 k-points, 7 steps) on 16 vCPUs, summing to 9.0 min.", "r²SCAN+U+rVV10 single point with band energies, 2 runs (6 atoms, 540 k-points, spin-polarised): 22 s (bands at 21 k-points) and 42 s (bands at 424 k-points) on 16 vCPUs (Intel Xeon).", "Together these used 5.0 vCPU-hours."]}}